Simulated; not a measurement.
{"formula": "MgHfRh2", "space_group": "P4/mmm", "property": "relaxed structure and formation energy", "method": {"name": "r²SCAN", "program": "dft", "known_error": "On alloys and other crystals with few anions or none in our tests, it missed measured formation enthalpies by 0.05 eV per atom and volumes by 1.5% on average. Its competing phases and elements may have used any of our builds. Put on one zero, their energies agreed within 0.13 meV per atom in nine of ten, but about one magnetic run in fifty ended in another state."}, "notes": ["A learned potential took the relaxation's first steps, and DFT finished it. No distortion of lower symmetry was looked for, except any that an order of spins or orbitals brings, so the crystal may be unstable against one.", "The values with spin–orbit coupling rest on a further run, with no atom moved. All the others leave it out.", "The hull is built from a list of measured and predicted phases of these elements, in the same method. Most of those were relaxed by a learned potential and then loosely by DFT, which in a few left the potential's cell as it was.", "In our tests the cohesive energies of 22 transition metals missed by 0.4 eV per atom on average, and a compound carries its elements' errors in proportion.", "The states at the Fermi level are averaged over about 0.1 eV.", "The formation energy is relative to hcp Mg, hcp Hf and fcc Rh."], "values": {"formation_energy_eV_per_atom": -0.891, "energy_above_hull_meV_per_atom": 15, "cohesive_energy_eV_per_atom": 5.63, "band_gap_eV": 0.0, "states_at_fermi_level_per_eV_per_atom": 0.26, "unenhanced_sommerfeld_coefficient_mJ_per_K2_per_mol_of_atoms": 0.61, "density_g_per_cm3": 10.57, "volume_Å3_per_atom": 16.04, "magnetic_order": "none", "formation_energy_with_spin_orbit_eV_per_atom": -0.894, "band_gap_with_spin_orbit_eV": 0.0, "states_at_fermi_level_with_spin_orbit_per_eV_per_atom": 0.26, "dimensions_of_bonding": 3, "is_polar": false, "nearest_neighbours_Å": {"Hf–Rh": 2.74, "Mg–Rh": 2.76}, "neighbours": {"Mg": "8 Rh at 2.76 Å, 2 Hf at 3.12 Å and 4 Mg at 3.21 Å", "Hf": "8 Rh at 2.74 Å, 2 Mg at 3.12 Å and 4 Hf at 3.21 Å", "Rh": "4 Hf at 2.74 Å, 4 Mg at 2.76 Å and 6 Rh (1 at 3.08, 1 at 3.15 and 4 at 3.21 Å)"}, "lowest_mixture_of_other_formulas": [{"formula": "MgHf2Rh3", "space_group": "P4/mmm", "share_of_atoms": 0.5, "formation_energy_eV_per_atom": -0.895, "structure_is_from": "Alexandria"}, {"formula": "Mg2HfRh3", "space_group": "P-3m1", "share_of_atoms": 0.5, "formation_energy_eV_per_atom": -0.805, "structure_is_by_analogy": true}], "energy_above_that_mixture_meV_per_atom": -41}, "structure": {"cell": {"a": 3.209, "c": 6.232}, "sites": [["Mg", "1a", 0, 0, 0], ["Hf", "1b", 0, 0, 0.5], ["Rh", "2h", 0.5, 0.5, 0.2527]], "relaxed_in": "r²SCAN", "before_relaxation": {"source": "a calculated one from the Open Quantum Materials Database", "space_group": "P4/mmm", "cell": {"a": 3.227, "c": 6.248}, "sites": [["Mg", "1a", 0, 0, 0], ["Hf", "1b", 0, 0, 0.5], ["Rh", "2h", 0.5, 0.5, 0.2536]]}}, "notes_on_the_results": {"notes": ["The crystal lies 15 meV per atom above another structure of this formula, one from the Materials Project in space group Fm-3m. That structure has a formation energy of −0.906 eV per atom and 15.8 Å³ per atom, and is listed with 4 atoms in its primitive cell. On its own mesh of k-points, that structure's gap is zero in r²SCAN.", "No lower state came from starting with parallel spins.", "It has no gap, as the valence and conduction bands overlap, by at least 0.47 eV.", "With spin–orbit coupling it has no gap, as the valence and conduction bands overlap by at least 0.39 eV. Without it there is none, as they overlap by at least 0.47 eV. The two overlaps come from different k-points, so a change in them needn't all be the coupling's."]}, "run_times": {"relaxation_and_ground_state": ["The learned potential PET-MAD, first guess at the structure, which DFT may not use (4 atoms): 14 s on 4 vCPUs (AMD EPYC).", "r²SCAN single point, 4 runs (4 atoms): from 6 s (486 k-points, light settings) to 8 s (486 k-points, spin-polarised, light settings) on 4 vCPUs (AMD EPYC), summing to 29 s.", "r²SCAN relaxation (4 atoms, 576 k-points, 5 steps): 9 s on 4 vCPUs (AMD EPYC).", "r²SCAN relaxation (4 atoms, 3,150 k-points, 6 steps): 15 s on 16 vCPUs (AMD EPYC).", "r²SCAN single point with band energies, 3 runs (4 atoms, 648 k-points): from 7 s (bands at 37 k-points) to 11 s (bands at 306 k-points) on 4 vCPUs (AMD EPYC), summing to 25 s.", "r²SCAN single point with band energies (4 atoms, 648 k-points, bands at 955 k-points): 9 s on 16 vCPUs (AMD EPYC).", "r²SCAN single point with density of states (4 atoms, 2,250 k-points): 15 s on 4 vCPUs (AMD EPYC).", "r²SCAN+SOC single point with density of states (4 atoms, 2,250 k-points): 16 s on 16 vCPUs (AMD EPYC).", "r²SCAN+SOC single point with band energies (4 atoms, 2,250 k-points, bands at 13 k-points): 15 s on 16 vCPUs (AMD EPYC).", "Together these used 21 vCPU-minutes."]}}